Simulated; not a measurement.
{"material": "amorphous Al₆₃Si₃₇ oxynitride with 11% N", "nominal_atomic_percent": {"Al": 24.26, "N": 6.76, "O": 54.73, "Si": 14.25}, "how_its_cells_were_made": "The learned potential PET-MAD-S 1.6 cooled 6 melts of about 103 atoms (starting temperature 3700 to 4100 K) at 81 to 91 K/ps, with its pressure corrected to DFT's, to 45% of their starting temperature, and then to 300 K in a few ps. VASP, in r²SCAN+rVV10 without spin, then relaxed each glass's atoms and volume at 0 K. Springs kept the hot anions from pairing. So fast a quench leaves more disorder than a real glass has, and the composition may really crystallise or unmix.", "cell": "Number 5 of 6. One cell's values scatter about the glass's.", "atoms_in_the_cell": {"Al": 25, "N": 7, "O": 55, "Si": 14}, "structure": {"method": "A learned potential's quench, last relaxed in r²SCAN+rVV10 by our DFT code.", "cubic_cell_side_angstrom": 10.538, "positions_angstrom": {"Al": [[4.63, 4.29, 0.99], [3.33, 6.33, 7.52], [9.62, 9.02, 4.77], [2.07, 5.19, 1.51], [3.88, 2.07, 5.4], [0.28, 8.67, 9.75], [4.48, 9.43, 6.64], [8.6, 7.26, 8.43], [1.06, 2.24, 7.42], [6.76, 7.04, 0.91], [3.31, 1.18, 8.32], [5.94, 7.62, 8.74], [1.18, 6.68, 3.77], [2.05, 9.14, 6.86], [5.32, 10.41, 4.3], [10.25, 4.14, 1.19], [1.2, 3.77, 4.19], [8.15, 1.31, 3.32], [5.61, 2.19, 2.78], [3.57, 7.36, 10.44], [6.7, 1.72, 6.29], [9.53, 6.87, 2.31], [7.61, 4.17, 1.72], [5.92, 7.15, 4.22], [2.01, 2.23, 0.2]], "N": [[5.02, 5.58, 4.77], [5.68, 8.74, 5.22], [9.4, 6.14, 6.94], [7.07, 7.18, 7.21], [8.96, 9.34, 8.54], [10.36, 0.94, 6.86], [1.53, 5.9, 7.81]], "O": [[10.06, 7.62, 3.86], [9.28, 1.16, 9.59], [3.14, 8.7, 1.16], [2.99, 3.57, 0.72], [0.95, 4.03, 2.48], [7.08, 4.67, 6.44], [0.8, 5.35, 5.06], [2.73, 5.6, 3.2], [0.29, 8.99, 6.12], [0.18, 2.47, 4.64], [0.32, 2.45, 0.66], [0.27, 3.71, 7.05], [6.94, 0.29, 10.1], [5.6, 2.38, 0.95], [5.12, 10.43, 1.19], [10.07, 7.05, 9.46], [9.05, 5.14, 2.11], [2.89, 10.07, 5.41], [6.3, 5.18, 1.05], [2.54, 0.69, 0.76], [5.67, 7.69, 2.5], [4.38, 4.95, 7.24], [8.16, 1.89, 5.21], [6.59, 0.56, 3.34], [5.25, 0.6, 6.01], [0.53, 9.48, 0.68], [4.69, 3.86, 2.74], [1.66, 10.05, 2.95], [0.81, 5.0, 10.51], [8.9, 1.04, 1.77], [2.78, 1.97, 6.77], [0.95, 9.45, 8.32], [3.3, 7.89, 6.71], [3.63, 5.86, 0.8], [5.94, 9.21, 7.78], [7.3, 7.03, 9.69], [7.45, 1.13, 7.7], [8.27, 9.3, 5.9], [1.85, 7.43, 9.92], [8.22, 7.65, 1.59], [7.57, 6.61, 4.66], [0.77, 6.56, 2.03], [5.42, 2.99, 5.89], [2.26, 7.87, 4.3], [4.36, 1.44, 3.83], [9.55, 0.19, 4.21], [4.65, 1.4, 9.34], [4.31, 6.95, 8.87], [7.26, 2.95, 2.94], [8.66, 3.35, 0.51], [4.17, 9.46, 3.24], [3.32, 10.06, 7.84], [1.84, 1.94, 9.01], [2.96, 3.57, 4.68], [5.29, 8.07, 0.24]], "Si": [[5.48, 4.64, 6.13], [10.15, 9.88, 7.4], [1.91, 9.91, 1.35], [9.35, 1.83, 0.5], [4.78, 8.92, 1.69], [7.89, 6.06, 6.17], [5.55, 0.98, 0.06], [8.05, 0.3, 8.93], [0.95, 6.18, 9.37], [6.88, 8.67, 6.43], [0.32, 5.29, 6.72], [9.76, 1.41, 5.35], [2.69, 9.34, 3.97], [3.89, 4.72, 3.88]]}}, "density": {"method": "The volume that VASP's r²SCAN+rVV10 gave after the learned potential's quench.", "known_error": "It was 4% from the measured density (root mean square) in 45 oxide glasses and dense films.", "g_per_cm3": 2.9}, "thermal_conductivity": {"method": "Calculated by the harmonic theory of Allen and Feldman, in r²SCAN+rVV10 without spin, by our plane-wave PAW DFT code. That relaxed the cell's atoms again at its volume, to 0.003 eV/Å, and found its force constants by perturbation theory, at 500 eV and Γ. They were interpolated to 4×4×4 wavevectors, with the long-ranged forces of the Born charges. A mode's diffusivity sums its couplings to the others by the heat flux, and we gave that sum's delta function a Gaussian's standard deviation of 1.6 meV, which is four spacings of the lower half of the modes. The modes have Bose–Einstein statistics, and the structure is frozen at every temperature. Anharmonicity, the long free paths of sound waves, any electrons' heat and a film's interfaces are left out.", "known_error": "It usually reads low, and it failed its check on films. For about 55 bulk oxide glasses at room temperature, it gave a median 0.8 of the measured value, and 0.65 to 1.1 for eight in ten. About a quarter of those were measured as diffusivities, which we multiplied by our own heat capacities. For 19 oxide and nitride films the median was 0.8 too, but that range was 0.5 to 1.6, and it predicted the changes between one laboratory's films no better than assuming none. In–Zn and In–Ga–Zn oxides read 0.45 to 0.75, and no oxide of Hf or Zr could be checked. Other temperatures are nearly unchecked, and the cold values can be much lower still, as Si₃N₄'s was at 100 K.", "at_300_k_w_per_m_k": 1.26, "along_x_y_and_z_at_300_k_w_per_m_k": [1.42, 1.07, 1.29], "by_temperature_w_per_m_k": {"100 K": 0.496, "150 K": 0.774, "200 K": 0.985, "250 K": 1.14, "300 K": 1.26, "400 K": 1.41, "500 K": 1.5, "600 K": 1.56}}, "dielectric_response": {"method": "Perturbation theory in r²SCAN+rVV10 by our DFT code, on a shifted 2×2×2 mesh, with the ions' part from the harmonic modes at Γ. One soft mode can dominate that part in a cell.", "known_error": "These weren't themselves checked against measurements. In 356 oxide cells both constants were a median 2% above those of a method in VASP, whose static constant erred by about 25% against measured oxides. That one was 1.6 to 1.8 times too high for five of nine films with much La or Zr, and only 0.4 to 0.6 of the four highest measured constants, those of Nb₂O₅, SrTa₂O₆, LaLuO₃ and a bismuth borate.", "electronic_dielectric_constant": 2.76, "static_dielectric_constant": 8.63, "mean_born_charges_e": {"Al": 2.79, "N": -2.09, "O": -1.8, "Si": 3.14}}, "run_times": ["r²SCAN+rVV10 relaxation, perturbation theory with a field and Allen–Feldman sums in our DFT code (101 atoms): 364 s on 16 vCPUs (AMD EPYC)."]}